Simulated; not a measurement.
{"formula": "Y3CuAl3Ge2", "space_group": "P-62m", "property": "optical response and colour of a metal", "method": {"name": "r²SCAN", "program": "dft", "known_error": "In our tests on 21 metals, its reflectance near 633 nm missed the measured one by 4 percentage points in the median, but by 19 to 28 in copper, TiN and AuAl₂, and in an earlier test by 38 in VN."}, "notes": ["The spectrum is that of independent particles, without local fields or spin–orbit coupling. The free electrons' damping isn't calculated, but taken as 0.1 eV. The transitions between bands are smeared by 0.1 eV, and their lifetimes, which would smooth peaks and dips, are left out.", "A reflectance is a flat surface's at normal incidence, and the colour is that of its mirror reflection in daylight. They and ε are means over polarisations. The film is free-standing and has that mean ε, and the sunlight is AM1.5G. The sphere is far smaller than the wavelength, and a value for a range is a mean over photon energy. The dip is the lowest clear local minimum from 390 to 750 nm, and its place is only rough.", "The lowest plasmon is taken as the first energy at which ε₁ rises through zero with an ε₂ under 2, or under 5 if that zero is sharp. The strongest peak of energy loss can lie far higher. Over 8 eV ε₁ often grazes zero, so the plasmon can be many eV wide, and another zero could have counted. Its energy hasn't been tested against measurement."], "values": {"unscreened_plasma_energy_of_free_electrons_eV": 3.46, "least_unscreened_plasma_energy_over_polarisations_eV": 3.0, "polarisation_of_plasmon_and_onset": "across c", "lowest_plasmon_eV": 15.05, "interband_onset_eV": null, "reflectance_percent": {"450 nm": 55, "550 nm": 50, "633 nm": 57, "650 nm": 57}, "permittivity_at_633_nm": {"ε1": 1.6, "ε2": 27}, "dip_in_reflectance": {"wavelength_nm": 530, "reflectance_percent": 50}, "interband_ε2": {"0.5 eV": 31, "0.75 eV": 15, "1 eV": 15, "1.25 eV": 22, "1.5 eV": 38, "2 eV": 26, "3 eV": 15, "5 eV": 7.2}, "colour_CIELAB": {"L*": 77, "a*": 5, "b*": -2, "C*": 5}, "sunlight_absorbed_by_an_opaque_piece_percent": 45, "daylight_through_a_10_nm_film_percent": 21, "width_of_hyperbolic_range_eV": 0.0, "absorption_of_a_small_sphere_in_water_um2_per_um3": {"400 to 700 nm": 12, "700 to 1350 nm": 3.4}, "mean_interband_ε2_from_800_to_2500_nm": 22}, "structure": {"cell": {"a": 6.996, "c": 4.164}, "sites": [["Y", "3f", 0.4027, 0, 0], ["Cu", "1a", 0, 0, 0], ["Al", "3g", 0.7698, 0, 0.5], ["Ge", "2d", "1/3", "2/3", 0.5]], "relaxed_in": "r²SCAN", "starting_structure": "a calculated one from the Alexandria database"}, "ground_state": {"method": "r²SCAN", "program": "dft", "energy_above_hull_meV_per_atom": 0, "magnetic_order": "none"}, "notes_on_the_results": {"notes": ["The free electrons' plasma energy is 3.46 eV (3.7 across c and 3.0 along c). The plasmon is given for light polarised across c, where the crystal conducts best. That polarisation's ε₁ first rises through zero at 0.79 eV, but with an ε₂ of 18 that is too damped to count as a plasmon. The lowest zero that is sharp, or has little loss, is the plasmon at 15.05 eV.", "Up to 8 eV, the mean ε₂ of the transitions between bands has a local peak of 38 at 1.6 eV. For light polarised across c, the ε₂ of the transitions between bands is already over 1 at 0.3 eV, the lowest energy that is looked at, so no onset is given. A clear window, in which it stays under 1 just above the plasmon, is looked for only where the plasmon lies under 5 eV.", "At 633 nm, by axis, ε is 2.8 + 32i across c and −0.72 + 17i along c. Depending on the polarisation, it reflects 60% across c and 52% along c, a contrast of 8 points.", "The absorption of a small sphere of it in water has no strong, clear peak between 0.5 and 5 eV, but rises to 71 μm² per μm³ by 5 eV. The sphere's plasmon needs ε₁ near −3.5 and a small ε₂.", "From 2.58 eV to 4.09 eV, ε₁ is negative for one polarisation and positive for another, and that is the widest of several such stretches. But to count as hyperbolic it has to be larger in size than ε₂ in both, and no such range is 0.05 eV wide. Within that stretch it comes nearest at 2.99 eV, where ε is −6.8 + 17i across c and 4.8 + 12i along c."]}, "run_times": {"this_property": ["r²SCAN single point with independent-particle optics (9 atoms, 539 k-points, 113 bands, k·p interpolation between the k-points): 81 s on 4 vCPUs (AMD EPYC)."]}}